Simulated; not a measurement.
{"formula": "YNbO4", "space_group": "C2/c", "property": "point defect", "of": {"defect": "W on Nb's site"}, "method": {"name": "HSE06 supercell at one k-point, with the atoms held where r²SCAN left them after a search in PBEsol, and corrected for its size", "program": "VASP 6.6.1, with our DFT code for the band gap and the permittivities, and pydefect 0.10.1 for the correction", "known_error": "Twenty donors' levels were 0.13 eV from measured ones on average, but the eight deeper than 0.1 eV were 0.3 off and the worst 1.2."}, "notes": ["Charges from +1 to −1 were calculated, in a supercell of 60 atoms whose images lie 9.8 Å apart. There, at one mean-value k-point, away from Γ, VASP relaxed nine defect structures with PBEsol, and then, with r²SCAN, the best at each charge that the defect held. A relaxation stops, often at its first step in the second functional, once it is predicted to gain under 4 meV more in the first or 8 meV in the second, and that gain is counted. One that runs out of steps may have up to 50 meV left. The size correction (after Kumagai and Oba) uses a static permittivity of 13 to 30 by axis.", "Where W has a partly filled d or f shell, its levels are less sure, since its structures and spins are r²SCAN's, and a hybrid too can misplace such a shell.", "Each charge's spin was chosen in PBEsol, at a k-point that splits degenerate levels, so a higher one may be the true one. Only the nearest neighbours are listed, so longer bonds may be left out.", "The remaining notes are on the crystal's structure and ground state.", "In a wide-gap oxide of Ti, V, Nb, Ta, Mo or W, the gap in r²SCAN is typically 0 to 15% below the measured edge of absorption, by our tests."], "caution": "Some of these results are doubtful; see the notes after them.", "structure": {"cell": {"a": 7.084, "b": 10.985, "c": 5.093, "beta": 131.81}, "sites": [["Y", "4e", 0, 0.1285, 0.25], ["Nb", "4e", 0, 0.6081, 0.25], ["O", "8f", 0.1604, 0.2896, 0.6617], ["O", "8f", 0.2469, 0.4675, 0.2017]], "relaxed_in": "r²SCAN", "starting_structure": "a measured one from the Crystallography Open Database"}, "values": {"host_band_gap_eV": 5.24, "stable_charges": [1, 0, -1], "transition_levels": [{"charges": "+1/0", "above_valence_band_eV": 3.83, "below_conduction_band_eV": 1.41}, {"charges": "0/-1", "above_valence_band_eV": 4.64, "below_conduction_band_eV": 0.6}]}, "ground_state": {"method": "r²SCAN", "program": "our DFT code", "energy_above_hull_meV_per_atom": 0, "magnetic_order": "none"}, "notes_on_the_results": {"notes": ["VASP then ran HSE06 on three of the defect's structures and on the perfect cell, with the atoms held. Those are the states that were stable in r²SCAN or might become so, and the hybrid hasn't tested any other charge. The valence-band top is the perfect cell's highest level, moved by r²SCAN's step from its k-point to the true top, and the gap of 5.2 eV is HSE06's by our DFT code.", "As the Fermi level rises through the gap, the defect's charge goes from +1 to 0, then −1. (+1/0) lies 3.83 eV above the valence-band top and 1.41 eV below the conduction-band bottom. (0/−1) lies 4.64 eV above the valence-band top and 0.60 eV below the conduction-band bottom.", "Counting from the valence-band top, the study from r²SCAN's energies, in the same gap, has (+1/0) at 3.98 eV; (0/−1) at 4.67 eV.", "At a charge of +1, it has 4 O at 1.80 to 1.85 Å, where Nb had 4 O at 1.85 to 1.92 Å. At a charge of 0, with one unpaired electron and 85% of the atoms' spin on one W, it has 4 O at 1.88 Å, where Nb had 4 O at 1.85 to 1.92 Å. At a charge of −1, with two unpaired electrons and 85% of the atoms' spin on one W, it has 6 O at 1.95 to 2.36 Å, where Nb had 6 O at 1.85 to 2.47 Å.", "In the study in r²SCAN, the last electron at a charge of −1 is bound hardly more deeply, if at all, than one that traps itself in the perfect crystal, which gains 0.65 eV with its self-interaction avoided. So it may belong or pass to the host, and that charge may not be stable. In such a compound of Nb, HSE06's gap may be too wide as well as too narrow, and the levels' depths err with it."]}, "run_times": {"this_property": ["Our DFT code, r²SCAN single point (12 atoms, 75 k-points): 4 s on 4 vCPUs (Intel Xeon).", "Our DFT code, HSE06 single point with band energies (12 atoms, 45 k-points, bands at 6 k-points): 35 s on 16 vCPUs (Intel Xeon).", "Our DFT code, r²SCAN single point with band energies (12 atoms, 128 k-points, bands at 4 k-points): 9 s on 4 vCPUs (Intel Xeon).", "Our DFT code, r²SCAN DFPT Γ-point phonons, permittivity and Born charges with their ground state (12 atoms, 75 k-points): 2.4 min on 16 vCPUs (Intel Xeon).", "pydefect, finite-size charge corrections, 11 runs: 2 to 3 s each on 4 vCPUs, summing to 23 s.", "Its runs, timed or not, include those on the perfect crystal, and the semilocal search for the defect's structures."]}}